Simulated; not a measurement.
{"step": "SiH3N(CH3)2* → N(CH3)2* + SiH3*", "covered_by": "CH3*, 12 in the cell, or 8.8 a nm²", "face": "C54-TiSi₂(111)", "about": "Part of a network of reactions for the thermal atomic layer deposition of TiSi2 on itself. The slab was cut from the crystal at rev-vdW-DF2's lattice (a = 4.805, b = 8.267, c = 8.541 Å), and is 6.9 Å thick, with its lowest 42% of atoms held and Si outermost. In rev-vdW-DF2 it had the lowest surface energy of 26 endings of 9 low-index faces that aren't polar, each in its smallest cell, at chemical potentials midway between those of the film's equilibria with its two neighbouring solids. In rev-vdW-DF2's tests of this slab with Cl, CO and an adatom, a finer k-mesh than the energies' moved an energy of adsorption by up to 0.01 eV (1.1%), a wider cell (where the site was the same) by 0.006 eV (0.5%), and more held layers by 0.04 eV (3.5%), where the percentages are of those energies' mean size. The film is taken to be this form of the crystal, though it may grow in another, or be amorphous.", "method": "Plane-wave PAW DFT in our DFT code. rev-vdW-DF2 made the structures and vibrations, from starts that learned potentials proposed, and r²SCAN+rVV10, optB88-vdW and RPBE are single points on those structures. optB88-vdW is close kin to rev-vdW-DF2, so their agreement shows little. RPBE has no dispersion, so it binds large fragments too weakly, to the slab and to each other. A star marks what is adsorbed. Energies are electronic, with no zero-point energy unless they say so. PET-MAD ran with D3 dispersion. The slab is Ti24Si48, with its lowest 30 atoms held, in a cell of 1.36 nm² by 25 Å, with a dipole correction. Its k-mesh is 2×2 shifted for structures and 3×3 for energies, which are extrapolated from a Gaussian smearing of 0.2 eV. Each energy had a search for lower electronic states. rev-vdW-DF2's also tested for a magnet, and the other methods have spin only where it found one. In a bond or a structure the slab's atoms are marked (s) and the layer's (l), and z is from the slab's highest atom under the layer alone. Atoms count as bonded within 1.22 times the sum of their covalent radii plus 0.1 Å, and hollows of different stacking aren't told apart. Wavenumbers are with the slab held still, so by the reduced mass the stretch of a bond to one of its atoms is too low, by up to about half where that atom is much the lighter. The layer is held still too, so the stretch of a heavy atom's bond to one of its light atoms can be several times too low. The layer's copies are spectators, and whatever the equation names is added to them. Every structure has that same count, which stay whole on the slab but are arranged anew, and its energy is taken against the layer alone, as its own search arranged it, which needn't be the lowest way. What is added can squeeze the spectators into the rest of a small cell, which can cost more than on a wide face at this coverage. Only a metal atom that is added, bare or in a complex, may bond to spectators, and not if one of its ligands is their like. Any other bond to one counts as another species, and so as another step. Whether such a layer would form, or last at a process's temperature, isn't tested here. Each reactant and product is at its lowest found, in a cell of its own with the whole layer. But SiH3N(CH3)2* was sought by landing the free molecule, so a lower form may lie behind a barrier. A path may pass through such a form, and the values still count from the given one.", "the_layer_alone_in_rev-vdW-DF2": {"copies_by_their_bonds": {"C to 1 Si": 8, "C to 1 Si and 1 Ti; H to 1 Ti": 4}, "it_rebuilds_the_face": "It moves atoms of the slab by up to about 1.4 Å."}, "search": "The learned potential PET-MAD began 18 scans and 40 guesses with the bonds half made, tried tops in 80 further arrangements of the spectators, and refined the lowest. Another search began from a low pose of SiH3N(CH3)2* that DFT had relaxed. DFT tried only the lowest few paths, and a lower one may exist. Moves between sites, of the spectators too, are taken to be faster than the step.", "known_errors": ["Against 15 barriers of small molecules on Ru, Rh, Ir and NiAl, derived from measurements (three are those of functionals that match molecular beams, one of them RPBE), the mean absolute error was 0.41 eV (46% of the mean size) in rev-vdW-DF2, 0.50 (55%) in r²SCAN+rVV10, 0.35 (39%) in optB88-vdW and 0.16 (18%) in RPBE. On average rev-vdW-DF2 put the 7 from the gas 0.56 eV (77%) too low, the 5 splittings on the surface 0.29 eV (31%) too low and the 3 recombinations 0.28 eV (22%) too high. In rev-vdW-DF2, 29 differences between them of over 0.2 eV (0.87 on average) were 58% off, and 86% had the right sign. So rev-vdW-DF2 missed our pass mark (0.2 eV and 25%, with differences under 50% off and 85% right in sign). RPBE met it. Trends between faces are barely tested. No measured case had a halogen, a precursor or a large ligand, or was on Mo or a silicide.", "That check is of clean faces. Among spectators only two values were checked, water's binding among O on Ru and CO's barrier to burning among O on Rh (with 0.44 of a layer, against the measured 0.5), and the mean absolute error was 0.18 eV (20% of the mean size) in rev-vdW-DF2, 0.33 (37%) in r²SCAN+rVV10, 0.18 (21%) in optB88-vdW and 0.27 (30%) in RPBE. These are too few for a pass.", "A lower arrangement may exist. A fragment that is no step's reactant has seldom had such a start.", "Of 161 random states and tops on covered faces, a search twice as long from another seed found one lower by over 0.1 eV for 29 (18%), by 1.12 eV at most, and only a higher one for 25. It found one for 1 of the 2 that had none.", "In 14 random cases with no spin in the narrower cells, VASP's r²SCAN+rVV10 gave the saddles' heights over their two ends within 0.008 eV of this program's on average (1.0% of their mean size), and 0.04 eV at worst."], "outcome": "On the lowest proposed path DFT found no saddle, and its start relaxed straight to the products. The top is no stationary point: DFT relaxed it with its reacting coordinates held where PET-MAD's path was highest, and with springs on any other bond within the adsorbate that was about to part.", "top_above_the_reactants_eV": {"covered": {"rev-vdW-DF2": 2.13, "r²SCAN+rVV10": 2.13, "optB88-vdW": 2.44, "RPBE": 3.71, "range": "1.58 eV, 61% of their mean size (0.31 eV without RPBE)"}}, "top_above_the_free_molecule_eV": {"covered": {"rev-vdW-DF2": 1.79, "r²SCAN+rVV10": 1.78, "optB88-vdW": 1.96, "RPBE": 3.94, "range": "2.16 eV, 91% of their mean size (0.18 eV without RPBE)", "signs": "agree"}}, "entrance": {"about": "A rough estimate of what it costs to get through the layer. PET-MAD pressed the molecule through the layer onto the slab and lifted it off in several ways, and DFT relaxed only the highest point of the lowest one or two, with the height of its centre held and springs that keep its bonds from stretching far, which can raise it. A point whose layer then moved by over 0.8 Å is passed over, so the easiest way in may be lower. It lay 1.8 Å from the slab. That is no saddle, it includes any rearranging of the layer, and the factor has no entropy. The layer moved by up to 0.7 Å in that relaxation, so a point further in may lie higher.", "above_the_free_molecule_eV": {"rev-vdW-DF2": 0.88, "r²SCAN+rVV10": 0.83, "optB88-vdW": 1.04, "RPBE": 2.53, "range": "1.70 eV, 129% of their mean size (0.21 eV without RPBE)", "signs": "agree"}, "°C": [200, 300, 400], "log10_Boltzmann_factor": {"rev-vdW-DF2": [-9.4, -7.7, -6.6], "r²SCAN+rVV10": [-8.9, -7.3, -6.2], "optB88-vdW": [-11.0, -9.1, -7.8], "RPBE": [-26.9, -22.2, -18.9], "range": [18.0, 14.9, 12.7], "range_without_RPBE": [2.1, 1.8, 1.6]}}, "rates": {"about": "By transition-state theory, at kT/h over the highest in free energy of the top and the two sides, with no tunnelling, diffusion or count of equivalent paths. Where two fragments meet, a constant is per site, and is to be multiplied by both coverages. The adsorbate's atoms vibrate harmonically on a rigid slab, with imaginary modes and those under 50 cm⁻¹ raised to that, which understates the entropy of what is loosely bound. They leave out the layer's own vibrations and the entropy of its arrangements. The products apart have no energy here, so no rise to them is counted.", "°C": [200, 300, 400], "forward": {"rev-vdW-DF2_zero_point_change_to_the_top_eV": 0.04, "rev-vdW-DF2_prefactor_over_the_top_at_300_°C_per_s": "5.0e+09", "log10_rate_constant_per_s": {"rev-vdW-DF2": [-13.3, -9.4, -6.6], "r²SCAN+rVV10": [-13.4, -9.4, -6.6], "optB88-vdW": [-16.6, -12.1, -8.9], "RPBE": [-30.2, -23.3, -18.5], "range": [16.9, 13.9, 11.9], "range_without_RPBE": [3.3, 2.7, 2.3]}}, "from_the_gas": {"about": "Of an ideal gas that is trapped at every collision, and then either leaves or takes this step, on 15 sites a nm². It assumes a free way to where the path begins, which may be a ready hole in the layer, so the real chance may be orders of magnitude lower, as by the entrance's factor.", "collisions_per_site_and_s_at_10_Pa": [9300.0, 8500.0, 7800.0], "log10_chance_per_collision_if_the_way_in_is_free": {"rev-vdW-DF2": [-26.7, -23.1, -20.6], "r²SCAN+rVV10": [-26.6, -23.1, -20.6], "optB88-vdW": [-28.5, -24.6, -21.9], "RPBE": [-49.6, -42.0, -36.7], "range": [23.0, 18.9, 16.1], "range_without_RPBE": [1.9, 1.5, 1.3]}}}, "in_rev-vdW-DF2": {"apart": {"SiH3N(CH3)2*": "it lies clear of the slab"}, "along_the_path": {"top": {"eV_against_the_top_on_the_structures_mesh": 0.0, "parting_N5–Si10_Å": 2.35, "bonded": "N to 1 Si; Si to 2 Si and 1 Ti; H to 1 Ti"}, "after": {"eV_against_the_top_on_the_structures_mesh": -0.02, "parting_N5–Si10_Å": 2.7, "bonded": "N to 1 Si; Si to 1 Si and 1 Ti; H to 1 Ti"}}, "at_the_top": {"bonds_to_the_slab_Å": {"N5–Si(s)": [1.91], "Si10–Si(s)": [2.37, 2.89], "Si10–Ti(s)": [2.87], "H12–Ti(s)": [1.87]}, "own_bonds_Å": {"C1–N5": 1.47, "N5–C6": 1.46, "N5–Si10": 2.35, "Si10–H11": 1.49, "Si10–H12": 1.62, "Si10–H13": 1.48}, "bader_charge_e": -0.8, "bader_charges_e": {"C1": 0.33, "N5": -1.34, "C6": 0.31, "Si10": 1.81}, "work_function_eV": {"the_layer_alone": 3.79, "with_it": 3.64}, "wavenumbers_cm-1": "71 142 153 170 226 253 260 281 311 352 365 406 507 522 740 897 906 920 1023 1067 1107 1128 1205 1282 1381 1406 1431 1434 1446 1455 1569 2128 2262 2882 2897 2928 2940 3080 3089", "to_the_nearest_spectators_Å": ["H13–H(l) 1.76", "H3–H(l) 1.77", "H13–H(l) 1.81"], "structure_Å": "C1 0.00 0.00 2.30; H2 0.88 -0.53 2.69; H3 -0.67 -0.73 1.84; H4 -0.54 0.45 3.15; N5 0.40 1.07 1.37; C6 1.11 2.06 2.18; H7 1.85 1.57 2.84; H8 1.62 2.77 1.53; H9 0.40 2.62 2.82; Si10 -1.56 2.09 0.56; H11 -2.14 1.41 1.76; H12 -2.96 2.82 0.19; H13 -0.85 3.32 0.98; Si(s) 0.90 0.97 -0.47; Ti(s) -3.26 2.70 -1.66; Si(s) -1.25 1.12 -1.58; H(l) -1.36 4.99 1.18; H(l) -1.81 -0.58 0.50; H(l) 0.52 4.48 1.24"}}, "notes": ["SiH3N(CH3)2* is bound differently on the clean face (N to 1 Si; Si to 1 Si and 1 Ti; H to 1 Ti), so the two faces' values are of unlike states.", "The clean face's top is no saddle.", "In RPBE the reactant lies above the free molecule at this structure, so barriers and rates from that state mean little there."], "doubts": ["Some of these results are doubtful; see the notes after them."], "notes_on_the_results": {"doubts": ["SiH3N(CH3)2*, with the layer, moves an atom of the slab by about 1.57 Å, so it doesn't simply lie on the face as that was cut.", "In rev-vdW-DF2 2 of 5 starts of SiH3N(CH3)2* didn't stay as they were. The lowest of those moved an atom of the surface by 2.5 Å, 0.33 eV below the given state, which may be short-lived.", "On PET-MAD 23 of 112 starts of SiH3N(CH3)2* broke up, so it may split where it reaches the slab, as most of those starts put it in a ready hole in the layer. Its state is only the lowest that stayed whole.", "In rev-vdW-DF2 1 of 5 starts of SiH3N(CH3)2* on the clean face didn't stay as they were. The lowest of those became SiH2N(CH3)2* + H*, 0.27 eV above the given state, which may be short-lived.", "The top, with the layer, moves an atom of the slab by about 1.83 Å, so it doesn't simply lie on the face as that was cut.", "Another path has a saddle in rev-vdW-DF2, at +0.97 eV from this top."]}, "run_times": ["a search for a fragment's layers with the learned potential PET-MAD (168 atoms): 6,295 s on 16 vCPUs (AMD EPYC).", "anneals by molecular dynamics, and relaxations with a learned potential, and not DFT (120 atoms): 109 s on one shared H100.", "relaxations with a learned potential, and not DFT (120 atoms): 1 s on one shared H100.", "rev-vdW-DF2 relaxation of a slab in our DFT code, 5 runs (120 atoms): 94 to 418 s each on 16 vCPUs (AMD EPYC, Intel Xeon).", "rev-vdW-DF2 single point on a slab in our DFT code, with a search for lower electronic states, 4 runs (120 to 133 atoms): 26 to 712 s each on 16 vCPUs (AMD EPYC, Intel Xeon).", "a search for a fragment's poses with the learned potential PET-MAD (85 atoms): 1,448 s on 16 vCPUs (AMD EPYC).", "a search for a step's saddles with the learned potential PET-MAD, 3 runs (85 to 133 atoms): 876 to 4,147 s each on 16 vCPUs (AMD EPYC).", "a search for a fragment's poses among spectators with the learned potential PET-MAD (133 atoms): 2,736 s on 16 vCPUs (AMD EPYC).", "rev-vdW-DF2 search for a saddle and its ends in our DFT code, with the learned potential PET-MAD choosing the steps, 2 runs (133 atoms): 393 to 5,207 s each on 16 vCPUs (AMD EPYC).", "r²SCAN+rVV10 single point on a slab in our DFT code, with a search for lower electronic states, 2 runs (120 to 133 atoms): 132 to 392 s each on 16 vCPUs (AMD EPYC, Intel Xeon).", "optB88-vdW single point on a slab in our DFT code, with a search for lower electronic states, 2 runs (120 to 133 atoms): 38 to 83 s each on 16 vCPUs (AMD EPYC, Intel Xeon).", "RPBE single point on a slab in our DFT code, with a search for lower electronic states, 2 runs (120 to 133 atoms): 50 to 102 s each on 16 vCPUs (Intel Xeon).", "rev-vdW-DF2 force constants of an adsorbate by finite differences in our DFT code, 3 runs (133 atoms): 466 to 863 s each on 16 vCPUs (Intel Xeon)."]}